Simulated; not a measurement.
{"formula": "Hg2PuO5", "space_group": "C2/c", "property": "magnetic ground state among collinear orders", "method": {"name": "r²SCAN", "program": "dft", "known_error": "On compounds of Ce, Yb and the actinides in our tests, it told rightly whether a magnet has a net moment or is an antiferromagnet in 29 of 41, and gave moments to 30 of 43 that have no magnetic order."}, "notes": ["The moments are spins alone, and a site's is that within a sphere whose radius is about 0.4 of its atom's shortest bond.", "A label such as O2 counts that element's sites, in the structure's order.", "The values with spin–orbit coupling rest on a further run, with no atom moved and the spins started along c. All the others leave it out. A small change in an actinide's spin doesn't show that the coupling matters little.", "A partly filled 5f shell has several states in r²SCAN, and a calculation can end in one that is up to 0.1 eV per atom above the lowest, with another gap and another ranking of the magnetic orders.", "The moments on plutonium are the spins alone, without the orbital moment, which opposes the spin and is usually as large or larger. The real moments on plutonium, and their order, may be quite different, or they may vanish.", "r²SCAN puts the filled 5f levels of plutonium too high and the empty ones too low, so the real gap may be much wider than r²SCAN's, as it was by 1.5 to 2 eV in our tests of three dioxides."], "caution": "Some of these results are doubtful; see the notes after them.", "values": {"magnetic_order": "ferromagnetic", "kind_of_order_is_decided_in_this_method": true, "net_moment_μB_per_formula_unit": 2.0, "magnetisation_T": 0.19, "site_moments_μB": {"Pu": 1.72, "O2": -0.09, "O3": -0.05}, "with_spin_orbit": {"sizes_of_spin_moments_μB": {"Pu": 1.56}, "net_spin_moment_μB_per_formula_unit": 1.86}, "without_it_on_the_same_k_points": {"sizes_of_spin_moments_μB": {"Pu": 1.72}, "net_spin_moment_μB_per_formula_unit": 2.0}, "list_of_orders": [{"order": "parallel spins", "energy_meV_per_magnetic_atom": 0}, {"order": "spins opposed in half of the Pu–Pu pairs at 4.28 Å, none at 5.06 Å and 1/4 at 6.62 Å", "energy_meV_per_magnetic_atom": 1.0}, {"order": "spins opposed in all of the Pu–Pu pairs at 4.28 Å, none at 5.06 Å and all at 6.62 Å", "energy_meV_per_magnetic_atom": 1.5}, {"order": "spins opposed in none of the Pu–Pu pairs at 4.28 Å, all at 5.06 Å and 3/4 at 6.62 Å", "energy_meV_per_magnetic_atom": 1.5}]}, "structure": {"cell": {"a": 12.223, "b": 5.059, "c": 8.562, "beta": 108.41}, "sites": [["Hg", "8f", 0.1674, 0.3876, 0.3073], ["Pu", "4a", 0, 0, 0], ["O", "4e", 0, 0.2263, 0.25], ["O", "8f", 0.0819, 0.2671, 0.9551], ["O", "8f", 0.1603, 0.1728, 0.6443]], "relaxed_in": "r²SCAN", "starting_structure": "a calculated one from the Alexandria database"}, "ground_state": {"method": "r²SCAN", "program": "dft", "energy_above_hull_meV_per_atom": 82}, "notes_on_the_results": {"notes": ["By their coarse meshes of k-points, the list's energies can be several meV off.", "This is the lowest state found from nine collinear starts. The list's distances and energies, per Pu, are from rougher runs with fewer k-points, on the structure relaxed from parallel spins. With the full k-points, and relaxed only where that promised a gain, the best other state of short period (spins opposed in all of the pairs at 4.28 Å, none at 5.06 Å and all at 6.62 Å) lies 1.5 meV per Pu higher. An order that turns over less often, as with two layers up and two down, or unevenly, as with one spin in four, lies closer to parallel spins, at +1.0 meV per Pu with the full k-points, but isn't counted as the best other state. The list leaves out further states, from +1.7 up."]}}